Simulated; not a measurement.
{"formula": "Y2CoRu3Si4", "space_group": "P-4m2", "property": "Mössbauer parameters", "of": {"nucleus": "99Ru"}, "method": {"name": "r²SCAN", "program": "dft", "known_error": "In our tests its isomer shifts missed 11 measured ones by 0.06 mm/s on average, of a range of 1.9."}, "notes": ["The parameters are for atoms at rest. Velocities are for the γ ray of 89.4 keV. The coupling is eQVzz, for the excited level's tabulated quadrupole moment Q of +231 mb (Stone, IAEA, INDC(NDS)-0833, 2021). A site's number counts its element's sites in the structure's order.", "The isomer shift is against Ru metal, from the density at the nucleus by a straight line that is fitted to the measured shifts of 11 sites. Four of those are complex ions, which we calculated in salts of our own choice. We haven't compared this nucleus's calculated couplings with measured ones.", "The remaining notes are on the crystal's structure and ground state.", "r²SCAN puts the magnetic metals Cr, Fe and Co too low in energy beside many of their compounds, so one that has been made can seem unstable, most of all where that element is among its competing phases."], "values": {"sites": {"Ru1": {"isomer_shift_mm_per_s": -0.22, "quadrupole_coupling_mm_per_s": -0.09, "Vzz_1e21_V_per_m2": -1.19, "asymmetry": 0, "Vzz_axis": "along c"}, "Ru2": {"isomer_shift_mm_per_s": -0.26, "quadrupole_coupling_mm_per_s": 0.6, "Vzz_1e21_V_per_m2": 7.78, "asymmetry": 0, "Vzz_axis": "along c"}, "Ru3": {"isomer_shift_mm_per_s": -0.26, "quadrupole_coupling_mm_per_s": 0.6, "Vzz_1e21_V_per_m2": 7.75, "asymmetry": 0, "Vzz_axis": "along c"}}, "mean_isomer_shift_mm_per_s": -0.24}, "structure": {"cell": {"a": 4.081, "c": 9.644}, "sites": [["Y", "2g", 0, 0.5, 0.2485], ["Co", "1a", 0, 0, 0], ["Ru", "1b", 0.5, 0.5, 0], ["Ru", "1c", 0.5, 0.5, 0.5], ["Ru", "1d", 0, 0, 0.5], ["Si", "2g", 0, 0.5, 0.6208], ["Si", "2g", 0, 0.5, 0.8822]], "relaxed_in": "r²SCAN", "starting_structure": "a calculated one, made by putting other elements into a structure from the Materials Project or the Crystallography Open Database and relaxing it with the learned potential PET-OMat"}, "ground_state": {"method": "r²SCAN", "program": "dft", "energy_above_hull_meV_per_atom": 14, "magnetic_order": "none"}, "notes_on_the_results": {"notes": ["By Löwdin's projections, Ru1's d orbitals hold 7.58 electrons, and dxy + dx²−y² − (dxz + dyz)/2 − dz² is −0.18, with z along the axis of Vzz; Ru2's d orbitals hold 7.56 electrons, and dxy + dx²−y² − (dxz + dyz)/2 − dz² is −0.11, with z along the axis of Vzz; Ru3's d orbitals hold 7.57 electrons, and dxy + dx²−y² − (dxz + dyz)/2 − dz² is −0.12, with z along the axis of Vzz. These counts move charge from anions to cations, so they compare only between sites with like neighbours, and to about 0.03 electron. A positive imbalance makes Vzz more positive, but uneven p orbitals, which aren't counted, often outweigh it."]}, "run_times": {"this_property": ["r²SCAN single point with electric field gradients (10 atoms, 2,352 k-points): 24 s on 16 vCPUs (AMD EPYC).", "r²SCAN single point with electric field gradients (10 atoms, 1,152 k-points): 62 s on 4 vCPUs (AMD EPYC).", "r²SCAN single point (10 atoms, 576 k-points): 40 s on 4 vCPUs (AMD EPYC).", "Together these used 13 vCPU-minutes."]}}